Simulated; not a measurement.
{"formula": "Li2Sr3Tl", "space_group": "P-3m1", "property": "optical response and colour of a metal", "method": {"name": "r²SCAN", "program": "dft", "known_error": "In our tests on 21 metals, its reflectance near 633 nm missed the measured one by 4 percentage points in the median, but by 19 to 28 in copper, TiN and AuAl₂, and in an earlier test by 38 in VN."}, "notes": ["The spectrum is that of independent particles, without local fields or spin–orbit coupling. The free electrons' damping isn't calculated, but taken as 0.1 eV. The transitions between bands are smeared by 0.1 eV, and their lifetimes, which would smooth peaks and dips, are left out.", "A reflectance is a flat surface's at normal incidence, and the colour is that of its mirror reflection in daylight. They and ε are means over polarisations. The film is free-standing and has that mean ε, and the sunlight is AM1.5G. The sphere is far smaller than the wavelength, and a value for a range is a mean over photon energy. The dip is the lowest clear local minimum from 390 to 750 nm, and its place is only rough.", "The lowest plasmon is taken as the first energy at which ε₁ rises through zero with an ε₂ under 2, or under 5 if that zero is sharp. The strongest peak of energy loss can lie far higher."], "structure": {"cell": {"a": 5.848, "c": 14.401}, "sites": [["Li", "1a", 0, 0, 0], ["Li", "1b", 0, 0, 0.5], ["Li", "2d", "1/3", "2/3", 0.1703], ["Sr", "2c", 0, 0, 0.2598], ["Sr", "2d", "1/3", "2/3", 0.4184], ["Sr", "2d", "1/3", "2/3", 0.9077], ["Tl", "2d", "1/3", "2/3", 0.6646]], "relaxed_in": "r²SCAN", "starting_structure": "a calculated one from the Alexandria database"}, "values": {"unscreened_plasma_energy_of_free_electrons_eV": 2.13, "polarisation_of_plasmon_and_onset": "none, as they are those of the mean ε", "lowest_plasmon_eV": 6.07, "interband_onset_eV": null, "reflectance_percent": {"450 nm": 56, "550 nm": 55, "633 nm": 50, "650 nm": 50}, "permittivity_at_633_nm": {"ε1": -3.1, "ε2": 9.5}, "dip_in_reflectance": {"wavelength_nm": 620, "reflectance_percent": 50}, "interband_ε2": {"0.5 eV": 73, "0.75 eV": 35, "1 eV": 18, "1.25 eV": 12, "1.5 eV": 10, "2 eV": 9.7, "3 eV": 3.8, "5 eV": 1.8}, "plasmonic_quality_−ε1/ε2_at_633_nm": 0.33, "colour_CIELAB": {"L*": 79, "a*": -5, "b*": -2, "C*": 5}, "sunlight_absorbed_by_an_opaque_piece_percent": 40, "daylight_through_a_10_nm_film_percent": 42, "width_of_hyperbolic_range_eV": 0.0, "absorption_of_a_small_sphere_in_water_um2_per_um3": {"400 to 700 nm": 44, "700 to 1350 nm": 11}, "mean_interband_ε2_from_800_to_2500_nm": 25}, "ground_state": {"method": "r²SCAN", "program": "dft", "energy_above_hull_meV_per_atom": 21, "magnetic_order": "none"}, "notes_on_the_results": {"notes": ["With the transitions between bands, the lowest plasmon lies at 6.07 eV, where the mean ε₁ rises through zero and ε₂, with the free electrons' part, is 1.0. By axis, the lowest plasmons are: 6.07 eV (a zero at 0.12 eV is too damped) across c and 6.07 eV (a zero at 3.80 eV is too damped) along c.", "Up to 8 eV, the mean ε₂ of the transitions between bands has local peaks of 4.2 at 4.1 eV and 1.6 at 6.5 eV. It is already over 1 at 0.3 eV, the lowest energy that is looked at, so no onset is given. A clear window, in which it stays under 1 just above the plasmon, is looked for only where the plasmon lies under 5 eV.", "Between 0.5 and 5 eV, a small sphere of it in water absorbs with its most prominent peak at 4.78 eV, where its cross-section for each volume is 162 μm² per μm³ and ε is −2.2 + 2.4i. The sphere's plasmon needs ε₁ near −3.5 and a small ε₂.", "From 3.80 eV to 4.03 eV, ε₁ is negative for one polarisation and positive for another, and that is the widest of several such stretches. But to count as hyperbolic it has to be larger in size than ε₂ in both, and no such range is 0.05 eV wide. Within that stretch it comes nearest at 3.93 eV, where ε is −0.50 + 4.0i across c and 0.44 + 3.4i along c."]}, "run_times": {"this_property": ["r²SCAN single point with independent-particle optics (12 atoms, 144 k-points, 193 bands, k·p interpolation between the k-points): 2.5 min on 4 vCPUs (Intel Xeon)."]}}